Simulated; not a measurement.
{"series": "Ions by the loss of Me from MMeEt, in the gas", "what_changes": "the central atom, M", "about": "These values are gathered from the members' own records, and the series may have further members that aren't given here. A pair of members is compared in the methods that have both. The methods disagree on it if two put it in opposite orders, each by more than any stated margin, and it's otherwise too close to tell if one is within that margin. Signs are counted likewise. A percentage is null where the mean size is within the margin. Agreement between methods doesn't show that they're right.", "quantities": [{"quantity": "the threshold at 0 K of dissociative attachment, with the electron on what is lost, in eV", "methods_and_checks": ["A threshold is the least energy that an electron has to bring for the parts at rest, with no barrier or resonance calculated, and a negative one means that the step gives out energy. Single points in PySCF, in a triple-zeta basis with diffuse functions (quadruple zeta for CCSD(T)), on ωB97X-D3(BJ) structures, with a shared spin–orbit shift and, unless the value is vertical, zero-point energy. A member may never have been made. Each ion has the lowest form that any start reached. Other isomers weren't searched for, and may lie lower. Thresholds of attachment aren't checked against measurements."], "members": [{"member": "e⁻ + ZnMeEt → ZnEt + CH3⁻", "ωB97M-V": 3.06, "PBE0-D3(BJ)": 3.04, "r²SCAN-D4": 2.99, "B2GP-PLYP-D3(BJ)": 3.06, "CCSD(T)": 3.11}, {"member": "e⁻ + BMeEt → BEt + CH3⁻", "ωB97M-V": 3.13, "PBE0-D3(BJ)": 3.58, "r²SCAN-D4": 3.61, "B2GP-PLYP-D3(BJ)": 3.33, "CCSD(T)": 3.05}, {"member": "e⁻ + AlMeEt → AlEt + CH3⁻", "ωB97M-V": 1.76, "PBE0-D3(BJ)": 2.09, "r²SCAN-D4": 2.17, "B2GP-PLYP-D3(BJ)": 1.94, "CCSD(T)": 1.81}, {"member": "e⁻ + GaMeEt → GaEt + CH3⁻", "ωB97M-V": 1.38, "PBE0-D3(BJ)": 1.58, "r²SCAN-D4": 1.62, "B2GP-PLYP-D3(BJ)": 1.48, "CCSD(T)": 1.36}, {"member": "e⁻ + InMeEt → InEt + CH3⁻", "ωB97M-V": 1.12, "PBE0-D3(BJ)": 1.25, "r²SCAN-D4": 1.27, "B2GP-PLYP-D3(BJ)": 1.1, "CCSD(T)": 1.03}, {"member": "e⁻ + SiMeEt → SiEt + CH3⁻", "ωB97M-V": 3.18, "PBE0-D3(BJ)": 3.14, "r²SCAN-D4": 3.04, "B2GP-PLYP-D3(BJ)": 3.12, "CCSD(T)": 3.09}, {"member": "e⁻ + GeMeEt → GeEt + CH3⁻", "ωB97M-V": 2.68, "PBE0-D3(BJ)": 2.74, "r²SCAN-D4": 2.66, "B2GP-PLYP-D3(BJ)": 2.74, "CCSD(T)": 2.69}, {"member": "e⁻ + SnMeEt → SnEt + CH3⁻", "ωB97M-V": 2.33, "PBE0-D3(BJ)": 2.38, "r²SCAN-D4": 2.3, "B2GP-PLYP-D3(BJ)": 2.37, "CCSD(T)": 2.32}], "agreement": {"margin": 0.05, "all methods": {"on_each_member's_sign": {"agree": 8, "disagree": 0}, "on_each_pair's_order": {"agree": 25, "disagree": 1, "too_close_to_tell": 2}}, "PBE0-D3(BJ) against ωB97M-V": {"on_each_member's_sign": {"agree": 8, "disagree": 0}, "on_each_pair's_order": {"agree": 27, "disagree": 0, "too_close_to_tell": 1}, "mean_difference": 0.145, "mean_absolute_difference_as_percent_of_the_mean_size": 6.9, "mean_absolute_difference_in_changes_between_members_as_percent_of_their_mean_size": 20.8}, "r²SCAN-D4 against ωB97M-V": {"on_each_member's_sign": {"agree": 8, "disagree": 0}, "on_each_pair's_order": {"agree": 26, "disagree": 0, "too_close_to_tell": 2}, "mean_difference": 0.127, "mean_absolute_difference_as_percent_of_the_mean_size": 8.3, "mean_absolute_difference_in_changes_between_members_as_percent_of_their_mean_size": 28.2}, "B2GP-PLYP-D3(BJ) against ωB97M-V": {"on_each_member's_sign": {"agree": 8, "disagree": 0}, "on_each_pair's_order": {"agree": 27, "disagree": 0, "too_close_to_tell": 1}, "mean_difference": 0.0625, "mean_absolute_difference_as_percent_of_the_mean_size": 3.5, "mean_absolute_difference_in_changes_between_members_as_percent_of_their_mean_size": 11.5}, "CCSD(T) against ωB97M-V": {"on_each_member's_sign": {"agree": 8, "disagree": 0}, "on_each_pair's_order": {"agree": 25, "disagree": 1, "too_close_to_tell": 2}, "mean_difference": -0.0225, "mean_absolute_difference_as_percent_of_the_mean_size": 2.1, "mean_absolute_difference_in_changes_between_members_as_percent_of_their_mean_size": 7.1}}}, {"quantity": "the threshold at 0 K of dissociative ionisation, in eV", "methods_and_checks": ["A threshold is the least energy that an electron has to bring for the parts at rest, with no barrier or resonance calculated, and a negative one means that the step gives out energy. Single points in PySCF, in a triple-zeta basis with diffuse functions (quadruple zeta for CCSD(T)), on ωB97X-D3(BJ) structures, with a shared spin–orbit shift and, unless the value is vertical, zero-point energy. A member may never have been made. Each ion has the lowest form that any start reached. Other isomers weren't searched for, and may lie lower. The check that follows covers only the members that are marked as within it. On 16 measured thresholds of dissociative ionisation (of halomethanes, three hydrides and three carbonyls), ωB97M-V is off by a mean of 0.25 eV (2.1%), which passes the limit of 3% that was set beforehand, as do its trends."], "members": [{"member": "e⁻ + ZnMeEt → ZnEt⁺ + CH3 + 2 e⁻", "ωB97M-V": 10.09, "PBE0-D3(BJ)": 9.96, "r²SCAN-D4": 9.95, "B2GP-PLYP-D3(BJ)": 9.94, "CCSD(T)": 10.12}, {"member": "e⁻ + BMeEt → BEt⁺ (rearranged) + CH3 + 2 e⁻", "note": "BEt⁺ has 1 new B–C contact at a bonding distance (1.81 Å). So this value isn't comparable with an intact ion's."}, {"member": "e⁻ + AlMeEt → AlEt⁺ + CH3 + 2 e⁻", "ωB97M-V": 9.24, "PBE0-D3(BJ)": 9.35, "r²SCAN-D4": 9.3, "B2GP-PLYP-D3(BJ)": 9.28, "CCSD(T)": 9.43}, {"member": "e⁻ + GaMeEt → GaEt⁺ + CH3 + 2 e⁻", "ωB97M-V": 8.81, "PBE0-D3(BJ)": 8.77, "r²SCAN-D4": 8.74, "B2GP-PLYP-D3(BJ)": 8.77, "CCSD(T)": 8.89}, {"member": "e⁻ + InMeEt → InEt⁺ + CH3 + 2 e⁻", "ωB97M-V": 8.13, "PBE0-D3(BJ)": 8.0, "r²SCAN-D4": 7.92, "B2GP-PLYP-D3(BJ)": 7.93, "CCSD(T)": 8.09}, {"member": "e⁻ + SiMeEt → SiEt⁺ + CH3 + 2 e⁻", "ωB97M-V": 9.81, "PBE0-D3(BJ)": 9.87, "r²SCAN-D4": 9.78, "B2GP-PLYP-D3(BJ)": 9.84, "CCSD(T)": 9.97}, {"member": "e⁻ + GeMeEt → GeEt⁺ + CH3 + 2 e⁻", "ωB97M-V": 9.48, "PBE0-D3(BJ)": 9.49, "r²SCAN-D4": 9.43, "B2GP-PLYP-D3(BJ)": 9.51, "CCSD(T)": 9.62}, {"member": "e⁻ + SnMeEt → SnEt⁺ + CH3 + 2 e⁻", "ωB97M-V": 9.04, "PBE0-D3(BJ)": 9.01, "r²SCAN-D4": 8.96, "B2GP-PLYP-D3(BJ)": 8.97, "CCSD(T)": 9.08}]}, {"quantity": "the threshold at 0 K of dissociative attachment, with the electron on what remains, in eV", "methods_and_checks": ["A threshold is the least energy that an electron has to bring for the parts at rest, with no barrier or resonance calculated, and a negative one means that the step gives out energy. Single points in PySCF, in a triple-zeta basis with diffuse functions (quadruple zeta for CCSD(T)), on ωB97X-D3(BJ) structures, with a shared spin–orbit shift and, unless the value is vertical, zero-point energy. A member may never have been made. Each ion has the lowest form that any start reached. Other isomers weren't searched for, and may lie lower. Thresholds of attachment aren't checked against measurements."], "members": [{"member": "e⁻ + ZnMeEt → ZnEt⁻ + CH3", "ωB97M-V": 2.34, "PBE0-D3(BJ)": 2.27, "r²SCAN-D4": 2.18, "B2GP-PLYP-D3(BJ)": 2.29, "CCSD(T)": 2.34}, {"member": "e⁻ + InMeEt → InEt⁻ + CH3", "ωB97M-V": 1.01, "PBE0-D3(BJ)": 0.89, "r²SCAN-D4": 0.77, "B2GP-PLYP-D3(BJ)": 0.89, "CCSD(T)": 0.88}, {"member": "e⁻ + SiMeEt → SiEt⁻ + CH3", "ωB97M-V": 2.47, "PBE0-D3(BJ)": 2.1, "r²SCAN-D4": 1.85, "B2GP-PLYP-D3(BJ)": 2.26, "CCSD(T)": 2.24}, {"member": "e⁻ + GeMeEt → GeEt⁻ + CH3", "ωB97M-V": 1.97, "PBE0-D3(BJ)": 1.76, "r²SCAN-D4": 1.51, "B2GP-PLYP-D3(BJ)": 1.88, "CCSD(T)": 1.85}, {"member": "e⁻ + SnMeEt → SnEt⁻ + CH3", "ωB97M-V": 1.51, "PBE0-D3(BJ)": 1.32, "r²SCAN-D4": 1.07, "B2GP-PLYP-D3(BJ)": 1.43, "CCSD(T)": 1.4}], "agreement": {"margin": 0.05, "all methods": {"on_each_member's_sign": {"agree": 5, "disagree": 0}, "on_each_pair's_order": {"agree": 9, "disagree": 1}}, "PBE0-D3(BJ) against ωB97M-V": {"on_each_member's_sign": {"agree": 5, "disagree": 0}, "on_each_pair's_order": {"agree": 9, "disagree": 1}, "mean_difference": -0.192, "mean_absolute_difference_as_percent_of_the_mean_size": 10.3, "mean_absolute_difference_in_changes_between_members_as_percent_of_their_mean_size": 18.4}, "r²SCAN-D4 against ωB97M-V": {"on_each_member's_sign": {"agree": 5, "disagree": 0}, "on_each_pair's_order": {"agree": 9, "disagree": 1}, "mean_difference": -0.384, "mean_absolute_difference_as_percent_of_the_mean_size": 20.6, "mean_absolute_difference_in_changes_between_members_as_percent_of_their_mean_size": 30.4}, "B2GP-PLYP-D3(BJ) against ωB97M-V": {"on_each_member's_sign": {"agree": 5, "disagree": 0}, "on_each_pair's_order": {"agree": 9, "disagree": 0, "too_close_to_tell": 1}, "mean_difference": -0.11, "mean_absolute_difference_as_percent_of_the_mean_size": 5.9, "mean_absolute_difference_in_changes_between_members_as_percent_of_their_mean_size": 9.6}, "CCSD(T) against ωB97M-V": {"on_each_member's_sign": {"agree": 5, "disagree": 0}, "on_each_pair's_order": {"agree": 9, "disagree": 1}, "mean_difference": -0.118, "mean_absolute_difference_as_percent_of_the_mean_size": 6.3, "mean_absolute_difference_in_changes_between_members_as_percent_of_their_mean_size": 12.8}}}]}